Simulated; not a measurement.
{"formula": "C5H12ClNO", "space_group": "P2_1/c", "property": "spin–orbit splittings at the band edges", "method": {"name": "r²SCAN with spin–orbit coupling", "program": "dft", "known_error": "In our tests on 11 semiconductors with no atom heavier than tellurium, r²SCAN's split-off energies were typically 5% under the measured ones (in Carrier and Wei, arXiv:cond-mat/0403409), while its gaps are usually too narrow, and its spin splittings have had only one test against measurement (Sakano et al., arXiv:1205.3005)."}, "notes": ["The bands, and so the gap, were made self-consistent with spin–orbit coupling, with no atom moved.", "The crystal has an inversion, which with time reversal keeps every level twofold, so no band's spins are split.", "The remaining notes are on the crystal's structure and ground state.", "In a crystal of molecules, the gap in r²SCAN+rVV10 was typically 35 to 45% narrower than by G₀W₀ in our tests."], "values": {"r²SCAN_gap_without_the_coupling_eV": 4.8, "r²SCAN_gap_with_the_coupling_eV": 4.8, "valence_top_at": "Γ", "conduction_bottom_at": "Γ", "valence_spin_splitting_meV": 0, "valence_spin_splitting_coefficient_α_eV_Å": 0, "conduction_spin_splitting_meV": 0, "conduction_spin_splitting_coefficient_α_eV_Å": 0}, "structure": {"cell": {"a": 5.154, "b": 25.162, "c": 5.058, "beta": 96.11}, "sites": [["C", "4e", 0.0163, 0.085, 0.1441], ["C", "4e", 0.0541, 0.6423, 0.4214], ["C", "4e", 0.1062, 0.0775, 0.4364], ["C", "4e", 0.1766, 0.1785, 0.1711], ["C", "4e", 0.3267, 0.1169, 0.5198], ["H", "4e", 0.0581, 0.5844, 0.9473], ["H", "4e", 0.1132, 0.6475, 0.6336], ["H", "4e", 0.1231, 0.2199, 0.1308], ["H", "4e", 0.1087, 0.1844, 0.5552], ["H", "4e", 0.1642, 0.0703, 0.0232], ["H", "4e", 0.1743, 0.0368, 0.4756], ["H", "4e", 0.2198, 0.6541, 0.3161], ["H", "4e", 0.2718, 0.7416, 0.756], ["H", "4e", 0.3441, 0.1697, 0.0618], ["H", "4e", 0.3867, 0.1135, 0.7325], ["H", "4e", 0.4499, 0.7075, 0.9625], ["H", "4e", 0.4972, 0.1065, 0.4186], ["O", "4e", 0.2755, 0.7254, 0.9326], ["N", "4e", 0.2607, 0.1724, 0.4555], ["Cl", "4e", 0.266, 0.5427, 0.4516]], "relaxed_in": "r²SCAN+rVV10", "starting_structure": "a measured one from the Crystallography Open Database"}, "ground_state": {"method": "r²SCAN+rVV10", "program": "dft", "energy_above_hull_meV_per_atom": 144, "magnetic_order": "none"}, "notes_on_the_results": {"notes": ["Without the coupling, neither edge is a threefold level that lies clear of the other bands, so no split-off energy is given.", "The remaining notes are on the crystal's structure and ground state.", "Its volume ends 8% smaller than in the measured structure from which it began. The calculation leaves out thermal and zero-point expansion.", "Another structure of this formula, a measured one (COD 7219502) in space group P2_1/c too, made of separate Cl and C₅H₁₂ON groups, lies 41 meV per atom below the crystal."]}, "run_times": {"this_property": ["r²SCAN single point, 2 runs (80 atoms): 14 s (21 k-points) and 21 s (56 k-points) on 16 vCPUs.", "r²SCAN single point with band energies, 2 runs (80 atoms, 21 k-points): 14 s (bands at 5 k-points) and 34 s (bands at 66 k-points) on 16 vCPUs (Intel Xeon).", "r²SCAN+SOC single point with band energies (80 atoms, 21 k-points, with a search for the band edges over many further k-points): 37 s on 16 vCPUs (Intel Xeon).", "Together these used 32 vCPU-minutes."]}}